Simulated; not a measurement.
{"formula": "La3S4", "space_group": "I-43d", "property": "relaxed structure and ground state", "method": {"name": "LAK", "program": "VASP 6.6.1", "in_general": "The crystal is relaxed with density functional theory in VASP, a plane-wave PAW code, using LAK, a meta-GGA functional, with spin. DFT starts from a learned potential's guess (PET-MAD or PET-OMat) where that lies near the starting structure, and from the starting structure too where the guess goes far. A few collinear magnetic orders are tried wherever a moment survives, and the relaxation keeps the starting symmetry unless such an order lowers it. All this is at 0 K, for perfectly ordered crystals, without zero-point energy, spin–orbit coupling, a Hubbard U or long-range dispersion forces. VASP gives the energies, forces and stresses, and our own optimiser moves the atoms and the cell, with the stress corrected for the finite cutoff.", "caveats": ["The ground state's runs didn't search the filling of the open d or f shell, so a state of lower energy, perhaps with a gap, may have been missed."]}, "structure": {"cell": {"a": 8.888}, "sites": [["La", "12a", 0.375, 0, 0.25], ["S", "16c", 0.0721, 0.0721, 0.0721]], "relaxed_in": "LAK", "starting_structure": "a measured one from the Crystallography Open Database", "before_relaxation": {"space_group": "I-43d", "cell": {"a": 8.73}, "sites": [["La", "12a", 0.375, 0, 0.25], ["S", "16c", 0.075, 0.075, 0.075]]}}, "values": {"volume_Å3_per_atom": 25.08, "density_g_per_cm3": 5.16, "formation_energy_eV_per_atom": -2.405, "band_gap_eV": 0.0, "magnetic_order": "ferromagnetic", "net_spin_moment_μB_per_formula_unit": 0.7, "largest_atomic_spin_moment_μB": 0.1}, "measured": ["Measured at an unlisted temperature: a = 8.730 Å (Bulletin de la Societe Chimique de France, page 30, 1969; COD 1539565). The relaxed volume is 5.5% larger. In the measured cell, the relaxed fractional coordinates put every atom within 0.05 Å of its measured place."], "notes_on_the_results": {"notes": ["Relaxed La₃S₄: space group I-43d, 14 atoms in the primitive cell, 25.08 Å³ per atom, 5.16 g/cm³", "Neighbours: La has 8 S (4 at 2.97 and 4 at 3.19 Å). S has 6 La (3 at 2.97 and 3 at 3.19 Å).", "Formation energy: −2.405 eV per atom, from double hcp La (space group P6_3/mmc, antiferromagnetic in LAK, unlike the real metal) and orthorhombic S₈ (space group Fddd).", "Magnetism: undecided, since no order with opposed spins was tried. The results here are for parallel spins, which make it ferromagnetic, with a net moment of 0.70 μB per formula unit (μ₀M = 0.046 T). The pairs that S bridges at over 140° are La–S–La at 6.09 Å (162°). The moments within atomic spheres, whose radii are about 0.4 of each atom's shortest bond and so grow with it, are La 0.10 μB. DFT often gives a metal weak moments that the real one lacks, so these may not be real.", "This is the lowest state found from two collinear starts. On the structure relaxed from parallel spins, rougher runs with fewer k-points give the states these energies in meV per La: parallel, −2.8; no moments, 0. With the full k-points, and relaxed only where that promised a gain, the best other state lies 2.1 meV per La higher.", "Band gap (LAK): none, so it is a metal. The density of states at the Fermi level, averaged over about 0.1 eV, is 0.77 per eV per atom. Its spin polarisation is 43%, in favour of the majority spin."]}, "run_times": {"this_calculation": ["VASP, LAK single point, 5 runs (14 atoms): from 3.5 min (4×4×4 k-mesh, light settings) to 20 min (5×5×5 k-mesh, spin-polarised) on 4 vCPUs (AMD EPYC), summing to 46 min.", "The learned potential PET-OMat, finite-difference Hessian to precondition DFT's relaxation (14 atoms): 9 s on 4 vCPUs (Intel Xeon).", "VASP, LAK relaxation (14 atoms, 4×4×4 k-mesh, 4 steps): 3.5 min on 16 vCPUs (Intel Xeon).", "VASP, LAK single point with band energies (14 atoms, 5×5×5 k-mesh, bands at 32 k-points, spin-polarised): 11 min on 16 vCPUs (AMD EPYC).", "Together these used 6.9 vCPU-hours."]}}